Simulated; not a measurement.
{"formula": "Pd4AuAs", "space_group": "C2/m", "property": "plasma frequency and Fermi velocity", "method": {"name": "r²SCAN", "program": "The DFT code and BoltzTraP2 26.3.1", "known_error": "In our tests on 28 metals, its plasma frequencies missed the measured ones by 13% in the median and were mostly too high, most of all in the magnets Fe and FeSn, at 1.7 and 2.6 times the measured."}, "notes": ["BoltzTraP2 interpolated the bands from 826 irreducible k-points. The sums over the Fermi surface are at 300 K, without spin–orbit coupling. The plasma frequency is Drude's, unscreened. All electrons are taken to have one mean free path λ, which isn't calculated. Correlations that make electrons heavier are left out."], "values": {"plasma_frequency_eV": 3.65, "rms_fermi_velocity_1e5_m_per_s": 4.57, "resistivity_times_mean_free_path_1e-16_ohm_m2": 17.9, "lowest_plasma_frequency_eV": 2.89, "highest_plasma_frequency_eV": 4.34, "resistivity_times_mean_free_path_along_best_axis_1e-16_ohm_m2": 13.3, "resistivity_times_mean_free_path_along_worst_axis_1e-16_ohm_m2": 26.3}, "structure": {"cell": {"a": 5.712, "b": 7.745, "c": 8.66, "beta": 100.84}, "sites": [["Pd", "4g", 0, 0.1841, 0], ["Pd", "4i", 0.2536, 0, 0.5099], ["Pd", "8j", 0.0461, 0.2466, 0.675], ["Au", "4i", 0.3513, 0, 0.8512], ["As", "4i", 0.1958, 0, 0.226]], "relaxed_in": "r²SCAN", "starting_structure": "a calculated one, made by putting other elements into a structure from the Materials Project or the Crystallography Open Database and relaxing it with the learned potential PET-OMat"}, "ground_state": {"method": "r²SCAN", "program": "dft", "energy_above_hull_meV_per_atom": 39, "magnetic_order": "none"}, "notes_on_the_results": {"notes": ["The plasma frequency is 4.34 eV along b, 3.56 normal to the bc plane and 2.89 along c, with a root mean square of 3.65. On their own k-mesh, these sums have 0.38 states per eV and atom at the Fermi level.", "The resistivity times λ is 13.3 × 10⁻¹⁶ Ω m² along b, 18.5 at 5° from the normal to the bc plane and 26.3 at 5° from c, with a harmonic mean of 17.9."]}, "run_times": {"this_property": ["r²SCAN single point with band energies, 5 runs (12 atoms, 252 k-points): from 14 s (bands at 113 k-points) to 1.8 min (bands at 826 k-points) on 16 vCPUs, summing to 3.7 min.", "BoltzTraP2, band interpolation and Boltzmann transport, 3 runs (12 atoms, 7 bands): from 3 s (304 irreducible k-points) to 6 s (826 irreducible k-points) on 4 vCPUs (AMD EPYC), summing to 13 s.", "Together these used 60 vCPU-minutes."]}}